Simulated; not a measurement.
{"what": "the Ga 2p and O 1s XPS lines at a defect", "defect": "a vacancy of O", "place": "6.0 Å into the β-Ga₂O₃ from interface 2, β-Ga₂O₃(-201) over amorphous Al₂O₃", "stack": "amorphous Al₂O₃ on β-Ga₂O₃(-201)", "series": ["XPS lines: the O vacancy in a stack of amorphous Al₂O₃ on β-Ga₂O₃(-201), by its depth at interface 2, β-Ga₂O₃(-201) over amorphous Al₂O₃"], "model": "The clean cell has 270 atoms and is 10.6 × 10.6 Å in the plane. It repeats 14 Å of β-Ga₂O₃ and 11 Å of amorphous Al₂O₃, with no vacuum. The periodic stack has 14 Å of β-Ga₂O₃(-201), at its own lattice, and 11 Å of amorphous Al₂O₃, with two abrupt interfaces and no hydrogen. The glass was melted and quenched between the crystal's faces, with springs to keep the crystal whole, on the learned potential NEP89, and then annealed on the learned potential PET-MAD, while a restraint kept the layers from polarising along the normal. This one was chosen from 8 that r²SCAN relaxed, by their energies, gaps, built-in fields and odd coordinations. r²SCAN aged it by keeping whichever of 350 local disturbances lowered it, and relaxed its atoms and its period. It keeps a mean in-plane tension of 4 GPa, the interfaces' own included. It is one model of many possible local structures. The Al₂O₃ has partly ordered, following the crystal, with its O in five planes, so it is no true glass, though its band edges are taken as the glass's.", "method": "XPS binding energies by ΔSCF in VASP 6.6.1, with plane waves to 420 eV and PAW potentials, in the screened hybrid HSE06, the meta-GGA r²SCAN and the GGA PBEsol, each self-consistent. A binding energy is the total energy with one core electron taken from one atom, less the ground state's, with the atoms held. The valence electrons relax about the hole. The hole is spherical and has no spin, and the other core electrons are frozen, so there are no multiplets, spin–orbit splittings, satellites or widths. The structures were relaxed beforehand in our DFT code's HSE06. The runs have the one k-point (¼, ¼, ¼). The electron leaves the cell, and the hole's periodic images are removed by this study's own solution of Komsa and Pasquarello's model, with the layers' calculated optical permittivities. That leaves a lone hole at its nearest interface, with the thick layer on each side going on for ever, and with any layer of under 8.5 Å between them as it is. No layer has free carriers. The defect has the lowest form that a search found near its site, from starts that were built by rule or proposed by learned potentials. It's named as it was built, and its bonds show what it became. Only a few of the added and near atoms have a hole. Most near ones were picked for a bond to an added atom or for the largest change of their potential in our DFT code, so they aren't typical. Each charge has the spin that a search for lower electronic states found in our DFT code, and keeps it with the hole. Of the charges that stayed at the defect, those given are up to three that HSE06 has lowest as the Fermi level crosses the upper half of the gap of β-Ga₂O₃, with the one at its top, and the neutral one of a bare O vacancy. None under −4 was tried, and those over +4 only for some impurities and added protons. The defect's own images are removed by that model too, with static permittivities, and its cell is lined up with the clean stack at the far atoms. The PAW files are Al_GW, Ga_d and O. VASP's warning from BRMIX comes once, as a charged cell's run starts from neutral atoms' densities, and is harmless there. Where mixing didn't settle, a run went on by direct minimisation, and any error from FEXCP is that first try's.", "known_errors": "Against measurements, this study's HSE06 values (r²SCAN's at metals) were off on average by 0.32 eV (28.4%) in 55 shifts of atoms at interfaces or defects (with the right sign in 50 of the 51 of 0.3 eV or more), 0.33 eV (12.1%) in 16 shifts between layers (with the right sign in 16 of the 16 of 0.3 eV or more) and 0.42 eV (42% of a typical shift of 1 eV) in 38 lines counted from another element's or from a metal's Fermi level. Our marks are 25% with nine right signs in ten for each of the first two groups, and 0.5 eV for the third. By those, the first misses. Without GeO₂'s values, whose miss led us to change Ge's PAW file, the first group was 0.29 eV (26.6%) off, and the first misses. 49 more measured values have no calculated one. A measured peak's assignment to a bonding is itself often inferred, and some were measured on another shell, as Ga's and Ge's 3d. Of the shifts in the first two groups, Ga's 6 were 0.39 eV (55%) off, too small; O's 12 were 0.50 eV (32.1%) off. As a test of the frozen core, HSE06's shifts between gas molecules were set against all-electron ΔSCF in PySCF: Ga 2p was, on average over 2 shifts, 0.08 eV (5%) too large; O 1s was, on average over 15 shifts, 0.02 eV (1%) off. In r²SCAN, a cell of twice the area moved six shifts in three clean stacks by up to 0.04 eV (4% of a shift of 1 eV), and a 4 × 4 mesh of k-points by up to 0.01. A shift between two layers includes this model's interface dipole. Its error can only be judged from the band offsets, which have the functional's own error too. In our DFT code's HSE06 its barrier for holes from β-Ga₂O₃ into amorphous Al₂O₃, as a mean over its interfaces, is 0.77 eV (14% of the latter layer's calculated gap) under the median of 3 laboratories' measurements, which span 0.8 eV. Over this study's defects the size checks average 0.02, 0.03 and 0.07 eV at charges 0, ±1 and ±2 (about 9, 3 and 6% of the initial-state changes), though far-reaching forms have none. At ±3 and ±4, where few have one, the correction for the defect's images averages 0.4 eV (25%). No higher charge has one, so those are the least sure. ", "conventions": "A shift is positive where the binding energy is higher, and counts from a layer's mean line in the clean stack: Ga 2p and O 1s from that of the β-Ga₂O₃. A mean line is that of the layer's regular inner atoms, with their mean initial state and the mean screening of up to three of them. A shift's initial-state part is that of the core's Kohn–Sham level in the ground state, and its final-state part is the rest, which comes from how the hole is screened. Each binding energy is calculated as a difference from the same line in a gas, and put on an absolute scale by the measured O 1s at 539.9 eV in H₂O (as given in Huang, J. Chem. Theory Comput., 20, 7990, 2024). A shift uses no measured value. The valence edge of β-Ga₂O₃ is its bulk's, at the layer's middle in the clean stack, in each functional's own bands, and a crystal's includes spin–orbit coupling. Its distance from this cell's last filled level is our DFT code's, with r²SCAN's for PBEsol. A measurement from the Fermi level is higher by that level's height over the edge. An IAO charge is an atom's charge in our DFT code's intrinsic atomic orbitals, in HSE06, without the hole. Atoms keep their numbers in the clean stack. A depth counts from the plane that divides two layers, which an interface's own atoms can lie on either side of. Interface 1 is β-Ga₂O₃(-201) under amorphous Al₂O₃. Interface 2 is β-Ga₂O₃(-201) over amorphous Al₂O₃. Added atoms follow the last. A change is an atom's binding energy with the defect, less its own in the clean stack. Places in Å count from the defect's centre, with z across the layers. In the model of the images the defect is three Gaussian charges of either sign, at that centre and 4 Å above and below it, which add up to its own and are fitted to the far atoms' levels. A size check is what a cell of twice the area, relaxed again, would add to a line's initial-state part, going by the potential at that atom in our DFT code's HSE06. The values don't include it.", "mean_lines_of_the_clean_stack": [{"line": "Ga 2p", "layer": "β-Ga₂O₃", "inner_atoms": 30, "of_which_a_hole_counts_in_the_mean": 1, "shift_eV": "the zero", "Ga 2p binding energy from the valence edge of β-Ga₂O₃, less that of gaseous GaCl₃ from the vacuum, eV": {"HSE06": -11.45, "r²SCAN": -10.65, "PBEsol": -10.38}, "standard_deviation_of_their_initial_state_shifts_in_PBEsol_eV": 0.08, "slope_of_the_layer's_initial_state_shifts_along_z_in_PBEsol_eV_per_nm": -0.03, "part of the line that is screening by the other layers, in the continuum model, eV": 0.02}, {"line": "O 1s", "layer": "β-Ga₂O₃", "inner_atoms": 60, "of_which_a_hole_counts_in_the_mean": 3, "shift_eV": "the zero", "O 1s binding energy from the valence edge of β-Ga₂O₃, eV": {"HSE06": 527.69, "r²SCAN": 528.56, "PBEsol": 528.88}, "standard_deviation_of_their_initial_state_shifts_in_PBEsol_eV": 0.21, "slope_of_the_layer's_initial_state_shifts_along_z_in_PBEsol_eV_per_nm": -0.03, "part of the line that is screening by the other layers, in the continuum model, eV": 0.02}, {"line": "O 1s", "layer": "amorphous Al₂O₃", "inner_atoms": 42, "of_which_a_hole_counts_in_the_mean": 3, "shift_eV": {"HSE06": 0.06, "r²SCAN": 0.11, "PBEsol": 0.1}, "O 1s binding energy from the valence edge of β-Ga₂O₃, eV": {"HSE06": 527.76, "r²SCAN": 528.67, "PBEsol": 528.99}, "standard_deviation_of_their_initial_state_shifts_in_PBEsol_eV": 0.45, "slope_of_the_layer's_initial_state_shifts_along_z_in_PBEsol_eV_per_nm": -0.06, "part of the line that is screening by the other layers, in the continuum model, eV": -0.04}], "the_same_atoms_in_the_clean_stack": [{"atom": "Ga31", "place": "7.0 Å into the β-Ga₂O₃ from interface 1", "bonds_angstrom": {"O78": 1.935, "O88": 1.942, "O73": 1.949, "O69": 2.006, "O67": 2.057, "O61": 2.11}, "iao_charge": 1.12, "Ga 2p shift, eV": {"HSE06": -0.05, "r²SCAN": -0.08, "PBEsol": -0.09}, "parts_of_PBEsol's_shift_eV": {"initial_state": -0.08, "final_state": -0.01}}, {"atom": "O139", "place": "1.4 Å into the β-Ga₂O₃ from interface 2", "bonds_angstrom": {"Ga1": 1.88, "Ga7": 1.938, "Ga6": 1.971}, "bond_angles_degrees": [97, 128, 128], "iao_charge": -0.77, "O 1s shift, eV": {"HSE06": -0.46, "r²SCAN": -0.45, "PBEsol": -0.4}, "parts_of_PBEsol's_shift_eV": {"initial_state": -0.46, "final_state": 0.06}}, {"atom": "O73", "place": "6.0 Å into the β-Ga₂O₃ from interface 1", "bonds_angstrom": {"Ga37": 1.835, "Ga32": 1.941, "Ga31": 1.949}, "bond_angles_degrees": [103, 123, 123], "iao_charge": -0.77, "O 1s shift, eV": {"HSE06": -0.11, "r²SCAN": -0.11, "PBEsol": -0.11}, "parts_of_PBEsol's_shift_eV": {"initial_state": -0.21, "final_state": 0.1}}], "with_the_defect": [{"charge": "+2", "net_spin_moment_mu_B": 0, "Fermi levels at which our DFT code's HSE06 has it lowest of the charges that stayed at the defect, in eV over the valence edge of β-Ga₂O₃ where that layer comes nearest, in a gap of 4.19 eV": [0.0, 3.44], "place": "6.0 Å into the β-Ga₂O₃ from interface 2", "new_bonds_angstrom": {"Ga16–O139": 1.93}, "atoms_with_a_hole": [{"atom": "Ga31", "which": "2.3 Å from the defect's centre", "place": "6.9 Å into the β-Ga₂O₃ from interface 1", "bonds_angstrom": {"O78": 1.844, "O88": 1.911, "O73": 1.925, "O69": 1.973, "O61": 2.071}, "iao_charge": 1.14, "Ga 2p shift, eV": {"HSE06": 0.96, "r²SCAN": 0.91, "PBEsol": 0.85}, "parts_of_PBEsol's_shift_eV": {"initial_state": 0.96, "final_state": -0.11}, "change_eV": {"HSE06": 1.01, "r²SCAN": 0.98, "PBEsol": 0.93}, "parts_of_PBEsol's_change_eV": {"initial_state": 1.05, "final_state": -0.12}, "size_check_eV": -0.02}, {"atom": "O139", "which": "4.6 Å from the defect's centre", "place": "1.6 Å into the β-Ga₂O₃ from interface 2", "bonds_angstrom": {"Ga16": 1.934, "Ga1": 1.958, "Ga7": 2.016, "Ga6": 2.067}, "iao_charge": -0.75, "O 1s shift, eV": {"HSE06": 0.68, "r²SCAN": 0.67, "PBEsol": 0.65}, "parts_of_PBEsol's_shift_eV": {"initial_state": 0.63, "final_state": 0.02}, "change_eV": {"HSE06": 1.15, "r²SCAN": 1.12, "PBEsol": 1.05}, "parts_of_PBEsol's_change_eV": {"initial_state": 1.09, "final_state": -0.04}, "size_check_eV": -0.02}, {"atom": "O73", "which": "2.5 Å from the defect's centre", "place": "6.1 Å into the β-Ga₂O₃ from interface 1", "bonds_angstrom": {"Ga37": 1.891, "Ga32": 1.917, "Ga31": 1.925}, "bond_angles_degrees": [117, 117, 121], "iao_charge": -0.75, "O 1s shift, eV": {"HSE06": 0.96, "r²SCAN": 0.92, "PBEsol": 0.88}, "parts_of_PBEsol's_shift_eV": {"initial_state": 0.84, "final_state": 0.04}, "change_eV": {"HSE06": 1.07, "r²SCAN": 1.03, "PBEsol": 0.99}, "parts_of_PBEsol's_change_eV": {"initial_state": 1.05, "final_state": -0.06}, "size_check_eV": -0.04}], "near_atoms_angstrom": {"Ga30": [1.34, -1.36, 1.12], "Ga31": [0.46, 1.94, 1.1], "Ga32": [-1.94, -0.38, 1.14], "O73": [-1.14, 1.2, 1.87], "O63": [-0.52, -1.49, 1.94], "O69": [1.52, 0.5, 1.93], "O80": [2.74, -0.69, -0.01], "O71": [0.62, -2.75, 0.02], "O82": [-2.78, 0.65, -0.24], "O88": [-0.56, 2.81, -0.26], "O97": [-1.55, -0.55, -2.38], "O95": [0.61, 1.59, -2.4], "O70": [-2.18, -2.09, 0.03], "O61": [2.18, 2.1, -0.03], "Ga16": [0.11, -0.06, -3.07], "O108": [1.35, -1.28, -2.6], "Ga22": [-2.27, 2.35, -0.77], "O139": [-0.9, 0.89, -4.42]}, "PBEsol's initial-state changes of the near atoms' lines, with no hole, eV": {"Ga30 2p": 1.03, "Ga31 2p": 1.05, "Ga32 2p": 1.03, "O73 1s": 1.05, "O63 1s": 1.01, "O69 1s": 1.03, "O80 1s": 0.77, "O71 1s": 0.77, "O82 1s": 0.76, "O88 1s": 0.78, "O97 1s": 0.38, "O95 1s": 0.39, "O70 1s": 0.69, "O61 1s": 0.7, "Ga16 2p": 0.42, "O108 1s": 0.48, "Ga22 2p": 0.61}}, {"charge": "0", "net_spin_moment_mu_B": 0, "Fermi levels at which our DFT code's HSE06 has it lowest of the charges that stayed at the defect, in eV over the valence edge of β-Ga₂O₃ where that layer comes nearest, in a gap of 4.19 eV": [3.45, 4.19], "place": "6.0 Å into the β-Ga₂O₃ from interface 2", "new_bonds_angstrom": {"Ga16–Ga30": 2.84}, "atoms_with_a_hole": [{"atom": "Ga31", "which": "2.1 Å from the defect's centre", "place": "7.0 Å into the β-Ga₂O₃ from interface 1", "bonds_angstrom": {"O78": 1.899, "O88": 1.917, "O73": 1.945, "O69": 1.973, "O61": 2.083}, "iao_charge": 1.06, "Ga 2p shift, eV": {"HSE06": -0.01, "r²SCAN": -0.05, "PBEsol": -0.05}, "parts_of_PBEsol's_shift_eV": {"initial_state": 0.28, "final_state": -0.33}, "change_eV": {"HSE06": 0.04, "r²SCAN": 0.03, "PBEsol": 0.04}, "parts_of_PBEsol's_change_eV": {"initial_state": 0.36, "final_state": -0.32}, "size_check_eV": -0.02}, {"atom": "O139", "which": "4.8 Å from the defect's centre", "place": "1.4 Å into the β-Ga₂O₃ from interface 2", "bonds_angstrom": {"Ga1": 1.876, "Ga7": 1.935, "Ga6": 1.973}, "bond_angles_degrees": [96, 126, 127], "iao_charge": -0.77, "O 1s shift, eV": {"HSE06": -0.53, "r²SCAN": -0.51, "PBEsol": -0.45}, "parts_of_PBEsol's_shift_eV": {"initial_state": -0.48, "final_state": 0.03}, "change_eV": {"HSE06": -0.06, "r²SCAN": -0.06, "PBEsol": -0.05}, "parts_of_PBEsol's_change_eV": {"initial_state": -0.02, "final_state": -0.03}, "size_check_eV": 0.01}, {"atom": "O73", "which": "2.5 Å from the defect's centre", "place": "6.0 Å into the β-Ga₂O₃ from interface 1", "bonds_angstrom": {"Ga37": 1.862, "Ga32": 1.935, "Ga31": 1.945}, "bond_angles_degrees": [111, 120, 121], "iao_charge": -0.76, "O 1s shift, eV": {"HSE06": 0.08, "r²SCAN": 0.08, "PBEsol": 0.07}, "parts_of_PBEsol's_shift_eV": {"initial_state": 0.14, "final_state": -0.07}, "change_eV": {"HSE06": 0.19, "r²SCAN": 0.18, "PBEsol": 0.18}, "parts_of_PBEsol's_change_eV": {"initial_state": 0.35, "final_state": -0.17}, "size_check_eV": -0.01}], "near_atoms_angstrom": {"Ga16": [0.17, -0.15, -1.48], "Ga30": [1.21, -1.25, 0.93], "Ga31": [0.44, 1.83, 1.0], "Ga32": [-1.86, -0.39, 1.05], "O73": [-1.14, 1.18, 1.93], "O69": [1.58, 0.52, 1.95], "O63": [-0.57, -1.56, 1.96], "O97": [-1.5, -0.6, -2.35], "O95": [0.62, 1.49, -2.39], "O80": [2.8, -0.67, -0.03], "O71": [0.59, -2.83, -0.01], "O82": [-2.8, 0.68, -0.24], "O88": [-0.6, 2.82, -0.26], "O61": [2.21, 2.11, -0.06], "O70": [-2.2, -2.14, 0.0], "O108": [1.31, -1.29, -2.48], "Ga22": [-2.3, 2.36, -0.79], "O139": [-1.08, 1.0, -4.62]}, "PBEsol's initial-state changes of the near atoms' lines, with no hole, eV": {"Ga16 2p": -0.08, "Ga30 2p": 0.35, "Ga31 2p": 0.36, "Ga32 2p": 0.37, "O73 1s": 0.35, "O69 1s": 0.3, "O63 1s": 0.3, "O97 1s": -0.29, "O95 1s": -0.3, "O80 1s": 0.12, "O71 1s": 0.12, "O82 1s": 0.17, "O88 1s": 0.16, "O61 1s": 0.11, "O70 1s": 0.1, "O108 1s": -0.36, "Ga22 2p": 0.09}}], "agreement_of_the_functionals_on_the_changes": {"margin": 0.1, "all methods": {"on_each_atom's_sign": {"agree": 4, "disagree": 0, "too_close_to_tell": 2}, "on_each_pair's_order": {"agree": 12, "disagree": 0, "too_close_to_tell": 3}}, "r²SCAN against HSE06": {"on_each_atom's_sign": {"agree": 4, "disagree": 0, "too_close_to_tell": 2}, "on_each_pair's_order": {"agree": 12, "disagree": 0, "too_close_to_tell": 3}, "mean_difference": -0.02, "mean_absolute_difference_as_percent_of_the_mean_size": 3.4, "mean_absolute_difference_in_changes_between_atoms_as_percent_of_their_mean_size": 2.8}, "PBEsol against HSE06": {"on_each_atom's_sign": {"agree": 4, "disagree": 0, "too_close_to_tell": 2}, "on_each_pair's_order": {"agree": 12, "disagree": 0, "too_close_to_tell": 3}, "mean_difference": -0.0433, "mean_absolute_difference_as_percent_of_the_mean_size": 8.0, "mean_absolute_difference_in_changes_between_atoms_as_percent_of_their_mean_size": 8.6}}, "median minutes for one hole on 32 CPUs, with each functional starting from the last one's orbitals": {"PBEsol": 5.5, "r²SCAN": 5.9, "HSE06": 35.4}, "run_times": ["single points of the ground state in VASP, in PBEsol, then r²SCAN, then HSE06, 3 runs (269 to 270 atoms): 3,243 to 5,207 s each on 32 vCPUs (AMD EPYC).", "single points with a core hole in VASP, in PBEsol, then r²SCAN, then HSE06, 16 runs (269 to 270 atoms): 2,154 to 3,627 s each on 32 vCPUs (AMD EPYC, Intel Xeon)."]}